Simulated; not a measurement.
{"formula": "Mn2Pt9In", "space_group": "P4/mmm", "property": "magnetic ground state among collinear orders", "method": {"name": "r²SCAN", "program": "dft", "known_error": "On metals of V to Ni other than oxides and halides in our tests, it told rightly whether a magnet has a net moment or is an antiferromagnet in 82 of 96, made strong magnets' net moments 14% too large on average, and gave moments to 13 of 22 that have no magnetic order. Its competing phases and elements may have used any of our builds. Put on one zero, their energies agreed within 0.13 meV per atom in nine of ten, but about one magnetic run in fifty ended in another state."}, "notes": ["The moments are spins alone, and a site's is that within a sphere whose radius is about 0.4 of its atom's shortest bond.", "A label such as Pt2 counts that element's sites, in the structure's order.", "The values with spin–orbit coupling rest on a further run, with no atom moved and the spins started along c. All the others leave it out.", "The polarisation is averaged over about 0.1 eV.", "Moments that are too large can reverse the polarisation's sign, as they do in iron.", "In our tests r²SCAN made most magnetic metals' net moments too large, a few by over half. A weak moment can be several times too large, and even a large one may not be real."], "caution": "Some of these results are doubtful; see the notes after them.", "structure": {"cell": {"a": 3.946, "c": 11.839}, "sites": [["Mn", "2g", 0, 0, 0.3359], ["Pt", "1c", 0.5, 0.5, 0], ["Pt", "2e", 0, 0.5, 0.5], ["Pt", "2h", 0.5, 0.5, 0.3365], ["Pt", "4i", 0, 0.5, 0.1741], ["In", "1a", 0, 0, 0]], "relaxed_in": "r²SCAN", "starting_structure": "a calculated one from the Alexandria database"}, "values": {"magnetic_order": "ferromagnetic", "kind_of_order_is_decided_in_this_method": true, "net_moment_μB_per_formula_unit": 9.17, "magnetisation_T": 0.58, "site_moments_μB": {"Mn": 4.06, "Pt2": 0.22, "Pt3": 0.18, "Pt4": 0.1}, "spin_polarisation_at_fermi_level_percent": 18, "with_spin_orbit": {"sizes_of_spin_moments_μB": {"Mn": 4.05, "Pt": {"from": 0.01, "to": 0.19}}, "net_spin_moment_μB_per_formula_unit": 9.0}, "without_it_on_the_same_k_points": {"sizes_of_spin_moments_μB": {"Mn": 4.07, "Pt": {"from": 0.01, "to": 0.19}}, "net_spin_moment_μB_per_formula_unit": 8.97}, "list_of_orders": [{"order": "parallel spins", "energy_meV_per_magnetic_atom": 0}, {"order": "spins opposed in none of the Mn–Mn pairs at 3.89 Å, none at 3.95 Å and all at 7.95 Å", "energy_meV_per_magnetic_atom": 12.5}, {"order": "spins opposed in all of the Mn–Mn pairs at 3.89 Å, none at 3.95 Å and none at 7.95 Å", "energy_meV_per_magnetic_atom": 36}, {"order": "spins opposed in none of the Mn–Mn pairs at 3.89 Å, 1/4 at 3.95 Å and none at 7.95 Å", "energy_meV_per_magnetic_atom": 44}]}, "ground_state": {"method": "r²SCAN", "program": "dft", "energy_above_hull_meV_per_atom": 4}, "notes_on_the_results": {"notes": ["By their coarse meshes of k-points, the list's energies can be several meV off.", "This is the lowest state found from 13 collinear starts. The list's distances and energies, per Mn, are from rougher runs with fewer k-points, on the structure relaxed from parallel spins. With the full k-points, and relaxed only where that promised a gain, the best other state lies 15.6 meV per Mn higher. The list leaves out further states, from +51 up."]}}